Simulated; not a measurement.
{"material": "amorphous HfO₂", "defect": "Ir in place of Hf", "method": "These results are calculated by density functional theory, in the hybrid HSE06 unless a key names another functional. The film is modelled by 6 periodic cells, with no surface, which were chosen from 12 for a low energy and a wide gap. First the learned potential PET-MAD-S 1.6 quenched them from the melt at about 70 K/ps, with springs to keep hot anions from pairing. r²SCAN then aged each by keeping whichever of over 100 local disturbances lowered it, and r²SCAN+rVV10 relaxed it to zero stress. Plain r²SCAN then relaxed its atoms once more. Each site is a random Hf atom of a cell. The film only relaxes about the defect, and isn't melted or annealed with it, so an impurity that was there during growth may be bonded otherwise. Our plane-wave PAW DFT code relaxed each charge at fixed volume and spin, first in r²SCAN (500 eV) from distorted starts and from the neighbouring charges' structures, and then in HSE06 (450 eV) from the best of those, at Γ. Spin–orbit coupling and zero-point motion are left out. Charged cells have Kumagai and Oba's correction, and vertical levels that of Gake et al., both in our own code, with the film's dielectric constants from perturbation theory in r²SCAN, at Γ in one to three of its cells.", "known_error": "In our tests, mostly on vacancies, H and main-group guests in oxides and nitrides, a site's thermodynamic level in HSE06 moved by 0.05 eV in VASP at the same structures (root mean square), by 0.2 in a cell four times as large, and by 0.2 with 60% more starts, which moved a mean of six sites by 0.1. Most hardly moved, and a few by 1 eV or more. Those starts moved HSE06's vertical levels by 0.4 eV, and formation energies in both HSE06 and r²SCAN by 0.2, apart from two sites in Si₃N₄. Where we compared them, HSE06's gaps of such cells lay from about 1.5 eV under measured ones (SiO₂ and AlN) to about 1 over (Nb₂O₅), so whether a level near an edge is in a real film's gap isn't settled.", "check_against_measurements": "In HSE06, eleven vertical levels in amorphous oxides were 0.9 eV from measured absorption, photoemission and detrapping energies (root mean square), which misses our bar of 0.6, though an absorption also has the attraction that these leave out. The error in a change was 1.2 eV, against 2.1 for predicting none. HSE06's thermodynamic levels in two silicate glasses failed against redox potentials in melts: under 80% of pairs were in order, and changes were worse than predicting none. A melt compensates each charge and these cells don't, and the errors follow the defect's charge, by about 1 eV for each unit.", "definitions": "A level is the Fermi level at which two relaxed charges are equal in energy, whatever barrier lies between them. A vertical level keeps the atoms of its first charge, and has no attraction between electron and hole. Each method's edges are its own highest filled and lowest empty levels of the same cell with nothing added. They can be tail states, and they and the film's own traps can lie on the miscoordinated atoms that a fast quench leaves. U is the level at which a charge gains an electron less that at which it loses one. It is given only at sites where every carrier is on or beside the defect, and the spin on the Ir changes in both steps with no bond between anions made or broken, so its mean needn't be the difference of the mean levels. A carrier counts as spread if under about half of it lies in a sphere of 15 atoms' volume. So small a cell can't hold a shallow, hydrogen-like state. A state with no unpaired electron is spin-restricted. Each method has its own state of each charge, which is the lowest that it found, except that one with a spread carrier has to be 0.7 eV lower to count, and one with a carrier trapped elsewhere 0.5 eV. Charges that weren't tried can be lower, as the film itself can trap further carriers. A bond is any contact within 0.45 Å of the covalent radii's sum that no third atom bridges at over 80°. Formation energies have the Fermi level at the method's own valence edge, and exchange atoms with fcc Ir and hcp Hf. They leave out what the glass itself gained, where undoing the defect shows a gain. If the Ir held all the change, its formal valence would be the charge plus 4. An atom's spin or share is that in its Voronoi cell.", "charges_tried": ["+1", "0", "−1", "−2", "−3"], "site": "2 of 6", "place_angstrom": [4.82, 9.37, 6.46], "bonds_of_the_Hf_that_was_there_in_r2scan": "O at 2.00, O at 2.03, O at 2.04, O at 2.13, O at 2.21, O at 2.33, O at 2.58 Å", "the_host_cells_atoms_by_number_of_bonds_in_r2scan": {"Hf": {"6": 9, "7": 20, "8": 6, "9": 1}, "O": {"2": 1, "3": 37, "4": 32, "5": 2}}, "structure_before_relaxing_made_from_the_r2scan_host": {"lattice_angstrom": [[10.716, 0.198, -0.135], [0.195, 10.856, 0.181], [-0.131, 0.181, 10.721]], "positions_angstrom": {"Hf1": [1.67, 3.96, 5.41], "Hf2": [6.84, 9.04, 3.73], "Hf3": [1.4, 0.49, 5.13], "Hf4": [10.37, 1.7, 2.47], "Hf5": [6.75, 5.89, 2.44], "Hf6": [5.94, 1.47, 8.75], "Hf7": [9.3, 11.17, 10.78], "Hf8": [10.06, 5.91, 7.61], "Hf9": [9.34, 3.9, 4.69], "Hf10": [2.89, 4.46, 9.14], "Hf11": [5.9, 4.32, 7.35], "Hf12": [5.94, 4.17, 10.67], "Hf13": [2.96, 1.64, 7.52], "Hf14": [10.06, 9.2, 4.92], "Hf15": [5.26, 6.97, 9.06], "Hf16": [3.14, 9.58, 9.57], "Hf17": [7.66, 6.71, 5.67], "Hf18": [6.6, 9.41, 0.5], "Hf19": [2.44, 4.19, 1.81], "Hf20": [9.97, 4.2, 0.06], "Hf21": [1.61, 8.99, 2.24], "Hf22": [10.19, 6.52, 2.88], "Hf23": [7.77, 9.19, 8.01], "Hf24": [6.88, 1.93, 2.2], "Hf25": [0.23, 10.12, 8.13], "Hf26": [4.4, 6.13, 4.87], "Hf27": [4.11, 7.13, 1.28], "Hf28": [2.0, 7.46, 6.84], "Hf29": [1.72, 1.21, 0.14], "Hf30": [8.98, 7.84, 10.76], "Hf31": [9.47, 2.66, 7.6], "Hf32": [4.57, 2.64, 4.63], "Hf33": [1.31, 6.86, 10.36], "Hf34": [4.22, 10.75, 2.73], "Hf35": [7.54, 0.67, 5.51], "O36": [5.91, 6.32, 6.53], "O37": [1.08, 9.46, 6.24], "O38": [8.3, 10.36, 4.19], "O39": [10.89, 7.74, 1.1], "O40": [1.42, 5.94, 8.25], "O41": [3.9, 3.96, 0.49], "O42": [8.36, 4.91, 6.44], "O43": [4.77, 8.72, 10.52], "O44": [1.63, 2.27, 1.87], "O45": [2.92, 12.92, 5.52], "O46": [9.86, 4.17, 8.78], "O47": [5.77, 6.01, 0.48], "O48": [3.08, 4.05, 3.8], "O49": [10.38, 2.18, 0.23], "O50": [2.34, 2.45, 9.4], "O51": [8.77, 2.79, 3.06], "O52": [10.02, 6.48, 9.68], "O53": [5.26, 10.09, 4.49], "O54": [4.22, 5.5, 7.98], "O55": [8.57, 6.46, 1.55], "O56": [6.48, 1.84, 4.32], "O57": [3.57, 8.38, 7.98], "O58": [6.67, 10.97, 7.29], "O59": [7.33, 10.84, 9.79], "O60": [0.13, 5.08, 4.43], "O61": [7.0, 8.8, 5.87], "O62": [0.42, 2.4, 4.34], "O63": [8.83, 2.14, 5.75], "O64": [1.35, 4.74, 10.56], "O65": [10.68, 10.97, 4.02], "O66": [6.36, 8.0, 1.96], "O67": [7.37, 2.75, 7.96], "O68": [8.59, 9.35, 1.06], "O69": [3.64, 8.67, 2.54], "O70": [2.53, 3.62, 7.25], "O71": [4.54, 1.8, 2.78], "O72": [8.55, 0.98, 1.52], "O73": [10.65, 4.05, 6.44], "O74": [2.51, 5.83, 5.66], "O75": [3.22, 0.0, 0.67], "O76": [6.55, 5.36, 8.98], "O77": [4.63, 5.95, 2.85], "O78": [8.79, 7.82, 4.11], "O79": [1.26, 8.44, 8.75], "O80": [4.18, 0.38, 8.78], "O81": [0.54, 10.55, 1.32], "O82": [3.32, 10.74, 6.54], "O83": [2.19, -0.24, 3.37], "O84": [8.21, 5.38, 3.88], "O85": [5.37, 4.34, 5.25], "O86": [2.31, 6.24, 1.68], "O87": [6.34, 3.89, 2.11], "O88": [6.27, 7.04, 4.18], "O89": [4.9, 2.24, 6.76], "O90": [5.87, 8.63, 8.04], "O91": [10.81, 4.87, 1.8], "O92": [6.27, 1.91, 0.17], "O93": [0.72, 1.14, 7.0], "O94": [8.09, 4.01, 0.23], "O95": [6.27, 10.57, 2.16], "O96": [10.72, 7.36, 6.23], "O97": [2.37, 8.43, 0.4], "O98": [3.75, 7.97, 5.53], "O99": [9.25, 10.14, 6.7], "O100": [8.51, 7.34, 7.49], "O101": [0.61, 8.02, 3.7], "O102": [9.55, 9.42, 9.36], "O103": [4.92, 3.32, 8.99], "O104": [7.22, 8.08, 9.89], "O105": [3.35, 6.57, 10.04], "O106": [1.63, 10.9, 9.43], "O107": [9.58, 1.03, 8.72], "Ir108": [4.82, 9.37, 6.46]}}, "gap_in_hse06_ev": 5.43, "gap_in_r2scan_ev": 4.33, "levels": [{"charges": "+1/0", "above_valence_edge_in_hse06_ev": 1.79, "below_conduction_edge_in_hse06_ev": 3.64, "above_valence_edge_in_r2scan_ev": 1.21}, {"charges": "0/−1", "above_valence_edge_in_hse06_ev": 2.38, "below_conduction_edge_in_hse06_ev": 3.05, "above_valence_edge_in_r2scan_ev": 1.74}, {"charges": "−1/−2", "above_valence_edge_in_hse06_ev": 3.4, "below_conduction_edge_in_hse06_ev": 2.03, "above_valence_edge_in_r2scan_ev": 2.58}, {"charges": "−2/−3", "above_valence_edge_in_hse06_ev": 3.32, "below_conduction_edge_in_hse06_ev": 2.11, "above_valence_edge_in_r2scan_ev": 2.54}, {"charges": "−1/−3", "above_valence_edge_in_hse06_ev": 3.36, "below_conduction_edge_in_hse06_ev": 2.07, "above_valence_edge_in_r2scan_ev": 2.56}], "vertical_levels": [{"from_charge": "+1", "to_charge": "0", "above_valence_edge_in_hse06_ev": 3.99, "below_conduction_edge_in_hse06_ev": 1.44}, {"from_charge": "0", "to_charge": "+1", "above_valence_edge_in_hse06_ev": 0.64, "below_conduction_edge_in_hse06_ev": 4.79}, {"from_charge": "0", "to_charge": "−1", "above_valence_edge_in_hse06_ev": 3.44, "below_conduction_edge_in_hse06_ev": 1.99}, {"from_charge": "−1", "to_charge": "0", "above_valence_edge_in_hse06_ev": 1.37, "below_conduction_edge_in_hse06_ev": 4.06}, {"from_charge": "−1", "to_charge": "−2", "above_valence_edge_in_hse06_ev": 5.66, "below_conduction_edge_in_hse06_ev": -0.23, "notes_on_hse06": ["Here it lies within the conduction band."]}, {"from_charge": "−2", "to_charge": "−1", "above_valence_edge_in_hse06_ev": 1.75, "below_conduction_edge_in_hse06_ev": 3.69}, {"from_charge": "−2", "to_charge": "−3", "above_valence_edge_in_hse06_ev": 4.74, "below_conduction_edge_in_hse06_ev": 0.7}, {"from_charge": "−3", "to_charge": "−2", "above_valence_edge_in_hse06_ev": 2.18, "below_conduction_edge_in_hse06_ev": 3.25}], "u_by_charge_in_hse06_ev": {"0": 0.59, "−1": 1.02, "−2": -0.09}, "states_in_hse06": [{"charge": "+1", "unpaired_electrons": 0, "carriers": "on or beside the defect", "lowest_of_the_charges_tried_at_fermi_levels": "below 1.79 eV", "formation_energy_in_r2scan_ev": 9.02, "correction_included_in_hse06_ev": 0.0, "bonds_of_the_added_Ir": "O at 1.95, O at 1.97, O at 1.97, O at 2.02, O at 2.04, O at 2.09, O at 2.27 Å", "other_minima": [{"uncorrected_energy_over_this_in_hse06_ev": 0.18, "unpaired_electrons": 2}, {"uncorrected_energy_over_this_in_hse06_ev": 0.22, "unpaired_electrons": 0}], "unpaired_electrons_tried_in_either_method": [0, 2, 4], "starts": {"HSE06": 3, "r²SCAN": 12}, "largest_force_ev_per_angstrom": 0.012, "relaxed_positions_of_atoms_that_moved_over_0.15_angstrom": {"Hf15": [5.33, 6.89, 9.17], "Hf31": [9.27, 2.79, 7.64], "O57": [3.51, 8.95, 7.77], "O58": [6.52, 10.87, 7.27], "O80": [4.07, 0.48, 8.79], "O82": [3.6, 10.82, 6.2], "O90": [5.78, 8.53, 7.98], "O93": [1.01, 0.98, 7.05], "O98": [3.86, 8.0, 5.65], "O106": [1.44, 10.84, 9.64], "Ir108": [4.96, 9.42, 6.45]}}, {"charge": "0", "unpaired_electrons": 1, "carriers": "on or beside the defect", "lowest_of_the_charges_tried_at_fermi_levels": "above 1.79 eV and below 2.38 eV", "formation_energy_in_r2scan_ev": 10.24, "bonds_of_the_added_Ir": "O at 1.94, O at 1.97, O at 2.01, O at 2.03, O at 2.05, O at 2.18 Å", "atoms_with_most_spin": [{"atom": "Ir108", "spin": 0.66}, {"atom": "O82", "spin": 0.15, "from_the_added_atom_angstrom": 2.0, "bonds": "Ir at 1.97, Hf at 2.19, Hf at 2.34 Å"}], "unpaired_electrons_tried_in_either_method": [1, 3, 5], "starts": {"HSE06": 1, "r²SCAN": 15}, "largest_force_ev_per_angstrom": 0.038, "relaxed_positions_of_atoms_that_moved_over_0.15_angstrom": {"Hf26": [4.48, 6.29, 4.98], "Hf31": [9.31, 2.78, 7.63], "O57": [3.48, 8.1, 8.27], "O82": [3.49, 10.62, 6.6], "O90": [5.74, 8.78, 8.04], "O93": [0.95, 1.03, 7.01], "O98": [3.89, 8.11, 5.73], "O105": [3.38, 6.41, 10.13], "O106": [1.54, 10.84, 9.54], "Ir108": [5.14, 9.57, 6.37]}}, {"charge": "−1", "unpaired_electrons": 0, "carriers": "on or beside the defect", "lowest_of_the_charges_tried_at_fermi_levels": "above 2.38 eV and below 3.36 eV", "formation_energy_in_r2scan_ev": 11.98, "correction_included_in_hse06_ev": 0.16, "bonds_of_the_added_Ir": "O at 2.00, O at 2.05, O at 2.05, O at 2.06, O at 2.15, O at 2.20 Å", "unpaired_electrons_tried_in_either_method": [0, 2, 4], "starts": {"HSE06": 1, "r²SCAN": 16}, "largest_force_ev_per_angstrom": 0.032, "relaxed_positions_of_atoms_that_moved_over_0.15_angstrom": {"Hf16": [3.35, 9.66, 9.45], "Hf21": [1.6, 8.93, 2.09], "Hf26": [4.49, 6.3, 5.06], "Hf31": [9.63, 2.6, 7.56], "O36": [6.01, 6.36, 6.66], "O45": [3.03, 12.79, 5.53], "O57": [3.35, 8.03, 8.31], "O77": [4.64, 6.03, 3.0], "O79": [0.92, 8.27, 8.63], "O80": [4.26, 0.53, 8.91], "O82": [3.27, 10.6, 6.86], "O90": [5.62, 8.85, 8.18], "O97": [2.4, 8.4, 0.23], "O98": [3.85, 8.1, 5.77], "O105": [3.43, 6.35, 10.12], "Ir108": [5.11, 9.59, 6.4]}}, {"charge": "−2", "unpaired_electrons": 1, "carriers": "on or beside the defect", "formation_energy_in_r2scan_ev": 14.56, "correction_included_in_hse06_ev": 0.46, "bonds_of_the_added_Ir": "O at 1.94, O at 2.00, O at 2.03, O at 2.08 Å", "atoms_with_most_spin": [{"atom": "Ir108", "spin": 0.76}, {"atom": "O98", "spin": 0.11, "from_the_added_atom_angstrom": 1.9, "bonds": "Ir at 1.94, Hf at 2.12, Hf at 2.12 Å"}], "other_minima": [{"uncorrected_energy_over_this_in_hse06_ev": 0.22, "unpaired_electrons": 1}], "unpaired_electrons_tried_in_either_method": [1, 3], "starts": {"HSE06": 2, "r²SCAN": 15}, "largest_force_ev_per_angstrom": 0.027, "relaxed_positions_of_atoms_that_moved_over_0.15_angstrom": {"Hf3": [1.28, 0.48, 5.24], "Hf6": [6.1, 1.48, 8.85], "Hf13": [3.25, 1.7, 7.61], "Hf14": [9.88, 9.23, 4.95], "Hf15": [5.24, 7.04, 8.87], "Hf16": [3.1, 9.65, 9.35], "Hf17": [7.82, 6.7, 5.67], "Hf26": [4.48, 6.39, 5.03], "Hf28": [1.82, 7.5, 6.74], "O36": [6.07, 6.32, 6.59], "O45": [3.06, 12.64, 5.64], "O48": [2.97, 3.86, 3.78], "O53": [5.36, 9.91, 4.63], "O57": [3.59, 8.15, 7.88], "O58": [6.96, 11.07, 7.48], "O59": [7.36, 10.91, 10.01], "O61": [7.69, 8.75, 5.83], "O63": [8.66, 2.24, 5.75], "O67": [7.36, 2.87, 8.06], "O75": [3.22, 0.05, 0.82], "O77": [4.61, 6.06, 2.99], "O78": [8.8, 7.84, 3.85], "O80": [4.32, 0.43, 8.92], "O81": [0.51, 10.56, 1.55], "O82": [2.52, 10.76, 7.56], "O85": [5.21, 4.42, 5.29], "O89": [5.07, 2.21, 6.71], "O90": [5.9, 8.72, 7.8], "O93": [0.27, 1.2, 6.92], "O96": [10.53, 7.29, 6.15], "O98": [3.22, 8.08, 5.25], "O100": [8.51, 7.2, 7.67], "O106": [1.35, 10.77, 9.82], "Ir108": [4.6, 8.95, 6.31]}}, {"charge": "−3", "unpaired_electrons": 0, "carriers": "on or beside the defect", "lowest_of_the_charges_tried_at_fermi_levels": "above 3.36 eV", "formation_energy_in_r2scan_ev": 17.1, "correction_included_in_hse06_ev": 0.98, "bonds_of_the_added_Ir": "O at 2.00, O at 2.08, O at 2.19, O at 2.20, Hf at 2.58 Å", "unpaired_electrons_tried_in_either_method": [0, 2, 4], "starts": {"HSE06": 1, "r²SCAN": 17}, "largest_force_ev_per_angstrom": 0.033, "relaxed_positions_of_atoms_that_moved_over_0.15_angstrom": {"Hf2": [5.8, 9.28, 3.7], "Hf3": [1.03, 0.53, 5.19], "Hf4": [10.01, 1.36, 2.52], "Hf7": [9.32, 10.95, 10.72], "Hf11": [5.69, 4.25, 7.34], "Hf13": [3.13, 1.69, 7.67], "Hf14": [10.08, 8.82, 5.17], "Hf15": [5.19, 7.13, 9.03], "Hf16": [3.04, 9.7, 9.59], "Hf17": [7.79, 6.67, 5.59], "Hf22": [10.46, 6.52, 2.77], "Hf23": [7.83, 9.09, 7.92], "Hf24": [6.72, 1.92, 2.23], "Hf26": [4.51, 6.24, 5.04], "Hf28": [2.18, 7.57, 6.96], "Hf29": [1.49, 1.32, 0.06], "Hf30": [8.81, 7.72, 10.73], "Hf31": [9.35, 2.64, 7.51], "Hf32": [4.55, 2.3, 4.74], "Hf34": [3.72, 11.29, 2.57], "Hf35": [7.71, 0.35, 5.25], "O36": [6.07, 6.03, 6.36], "O38": [7.43, 10.34, 3.71], "O42": [8.63, 4.92, 6.4], "O44": [2.12, 2.05, 1.79], "O45": [2.85, 12.57, 5.76], "O46": [10.0, 4.05, 8.78], "O48": [2.81, 3.75, 3.8], "O49": [10.38, 2.22, 0.52], "O51": [8.58, 2.65, 3.04], "O53": [4.55, 10.83, 4.48], "O54": [4.12, 5.67, 7.86], "O57": [3.58, 8.29, 8.27], "O58": [6.75, 10.83, 7.07], "O61": [8.04, 8.73, 5.76], "O62": [0.25, 2.19, 4.2], "O63": [8.61, 2.17, 5.69], "O65": [10.02, 10.85, 4.37], "O66": [6.16, 8.04, 1.96], "O67": [7.25, 2.92, 7.95], "O68": [8.46, 9.21, 1.0], "O69": [3.68, 8.87, 2.64], "O71": [4.61, 2.09, 2.7], "O72": [8.32, 0.88, 1.36], "O73": [10.73, 3.89, 6.37], "O75": [2.88, -0.08, 0.53], "O76": [6.32, 5.38, 8.96], "O77": [4.61, 5.99, 3.0], "O78": [9.18, 7.34, 4.11], "O80": [4.3, 0.46, 8.97], "O81": [0.14, 10.38, 1.71], "O82": [2.31, 10.81, 8.05], "O83": [1.73, -0.16, 3.33], "O84": [7.85, 5.13, 4.03], "O85": [4.88, 4.18, 5.37], "O88": [6.29, 7.26, 4.24], "O89": [4.98, 2.08, 6.85], "O90": [5.95, 8.43, 7.61], "O91": [10.9, 4.73, 1.8], "O93": [0.19, 1.15, 6.92], "O94": [8.1, 4.17, 0.08], "O95": [5.65, 10.68, 1.91], "O96": [10.83, 7.32, 6.36], "O98": [3.84, 8.08, 5.69], "O99": [9.37, 10.18, 6.86], "O100": [8.54, 7.14, 7.61], "O102": [9.45, 9.28, 9.36], "O103": [4.75, 3.32, 8.96], "O104": [7.08, 8.04, 9.8], "O106": [0.74, 10.73, 10.11], "O107": [9.25, 1.11, 8.76], "Ir108": [5.18, 9.6, 6.19]}}]}